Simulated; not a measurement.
{"fragment": "Mo(CH3)Cl4", "formula": "MoCH3Cl4", "face": "Mo(111)", "about": "Part of a network of reactions for the thermal atomic layer deposition of Mo on itself. The slab was cut from the crystal at rev-vdW-DF2's lattice (a = 3.149 Å), and is 9.7 Å thick, with its lowest 50% of atoms held. In rev-vdW-DF2 its surface energy is 8% above that of the lowest face that was tried, (110). In rev-vdW-DF2's tests of this slab with Cl, CO and an adatom, a finer k-mesh than the energies' moved an energy of adsorption by up to 0.03 eV (1.5%), a wider cell (where the site was the same) by 0.010 eV (0.6%), and more held layers by 0.06 eV (3.7%), where the percentages are of those energies' mean size.", "method": "Plane-wave PAW DFT. rev-vdW-DF2 made the structures and vibrations, from starts that learned potentials proposed, and r²SCAN+rVV10, optB88-vdW and RPBE are single points on those structures. optB88-vdW is close kin to rev-vdW-DF2, so their agreement shows little, and RPBE has no dispersion, so it binds large fragments too weakly. A star marks what is adsorbed. Each fragment is alone in its cell on a clean face, where a film that grows is crowded and rough. Energies are electronic, with no zero-point energy unless they say so. The slab is Mo84, with its lowest 42 atoms held, in a cell of 1.20 nm² by 27.5 Å, with a dipole correction. Its k-mesh is 2×2 shifted for structures and 3×3 shifted for energies, which are extrapolated from a Gaussian smearing of 0.2 eV. Each energy had a search for lower electronic states. rev-vdW-DF2's also tested for a magnet, and the other methods have spin only where it found one. Free molecules and solids were relaxed in rev-vdW-DF2 too, in cells and meshes of their own, and each method has one cutoff for them and the slab. Atoms count as bonded within 1.22 times the sum of their covalent radii plus 0.1 Å, and hollows of different stacking aren't told apart. Wavenumbers are with the slab held still, so by the reduced mass the stretch of a bond to one of its atoms is too low, by up to about half where that atom is much the lighter.", "search": "The learned potential PET-MAD relaxed 112 starts, which were made by docking it at random sites. It then tried 96 changes to the lowest. Another learned potential relaxed 144 more starts. DFT relaxed 5 of the proposed structures.", "known_errors": ["Against 9 binding energies of H, O and small molecules on Ru, Rh and Ir, derived from measurements, the mean absolute error was 0.33 eV (29% of the mean size) in rev-vdW-DF2, 0.49 (43%) in r²SCAN+rVV10, 0.33 (29%) in optB88-vdW and 0.29 (25%) in RPBE. In rev-vdW-DF2, all of them were too strong. RPBE's error is mostly that of NH₃ and two alkanes, which it binds too weakly or not at all. In rev-vdW-DF2, 7 differences between them of over 0.2 eV (0.61 on average) were 25% off, and 100% had the right sign. So rev-vdW-DF2 missed our pass mark (0.2 eV and 25%, with differences under 50% off and 85% right in sign). Trends between faces are barely tested. No measured case had a halogen, a precursor or a large ligand, or was on Mo or a compound.", "In all 26 whole reactions that were checked against tabulated enthalpies (of metal halides, carbonyls and RuO₄), all four methods put the way from the gaseous precursor to the film too far uphill, by a mean 1.6 to 1.9 eV a molecule (47% to 57% of the mean size). Their spread doesn't show this error, and how it's shared among the steps is unknown.", "A random 75 early fragments were searched again, about three times as hard and from another seed. In rev-vdW-DF2 that found a state over 0.1 eV lower (3% of a mean formation energy) in 6 of them, by at most 0.8 eV. The larger ones among them had had about 50 to 65 starts on PET-MAD, where later ones have 112."], "first_starts_that_became_something_else_on_PET-MAD": {"Mo(CH3)Cl2* + 2 Cl*": 60, "Mo(CH3)Cl3* + Cl*": 23, "Mo(CH3)Cl* + 3 Cl*": 14, "MoCl3* + CH3* + Cl*": 6}, "formation_energy_eV": {"reaction": "Mo(solid) + CH4(g) + 4 HCl(g) → Mo(CH3)Cl4* + 2.5 H2(g)", "rev-vdW-DF2": -6.2, "r²SCAN+rVV10": -6.82, "optB88-vdW": -6.42, "RPBE": -3.99, "range": "2.83 eV, 48% of their mean size (0.62 eV without RPBE)", "signs": "agree"}, "in_rev-vdW-DF2": {"bonded": "Mo to 6 Mo; Cl to 1 Mo (×2); Cl to 2 Mo (×2)", "bonds_to_the_slab_Å": {"Mo1–Mo(s)": [2.77, 3.02, 3.08, 3.08, 3.23, 3.23], "Cl6–Mo(s)": [2.37], "Cl7–Mo(s)": [2.37], "Cl8–Mo(s)": [2.48, 2.54], "Cl9–Mo(s)": [2.48, 2.55]}, "own_bonds_Å": {"Mo1–C2": 2.25, "C2–H3": 1.1, "C2–H4": 1.1, "C2–H5": 1.1, "Mo1–Cl6": 2.51, "Mo1–Cl7": 2.51, "Mo1–Cl8": 2.57, "Mo1–Cl9": 2.57}, "bader_charge_e": -1.59, "bader_charges_e": {"Mo1": 0.93, "C2": -0.26, "H3": 0.0, "H4": 0.0, "H5": -0.01, "Cl6": -0.55, "Cl7": -0.55, "Cl8": -0.58, "Cl9": -0.58}, "work_function_eV": {"clean": 4.27, "with_it": 4.59}, "d_band_centre_of_the_bonded_atoms_when_clean_eV": -0.16, "largest_move_of_a_slab_atom_Å": 0.16, "wavenumbers_cm-1": "43 58 89 110 131 134 161 163 171 177 203 209 227 237 268 276 306 317 431 732 748 1168 1406 1412 2948 3034 3054", "structure_Å": "Mo1 0.00 0.00 1.47; C2 0.60 -0.12 3.64; H3 0.38 0.82 4.14; H4 0.07 -0.94 4.13; H5 1.68 -0.32 3.71; Cl6 -1.88 -1.37 2.41; Cl7 -1.23 1.97 2.41; Cl8 1.37 -2.17 1.72; Cl9 2.07 1.51 1.72; Mo(s) -0.21 0.04 -1.54; Mo(s) 0.60 -2.38 -0.63; Mo(s) 1.45 1.97 -0.63; Mo(s) -1.15 2.51 0.11; Mo(s) 2.39 -0.46 0.13; Mo(s) -2.00 -1.91 0.11"}, "doubts": ["Some of these results are doubtful; see the notes after them."], "notes_on_the_results": {"doubts": ["In DFT 4 of its 5 starts didn't stay whole, and the lowest of those became Mo(CH3)Cl* + 3 Cl*, so this minimum may be a high and short-lived one, whose energy is no guide to how strongly the face binds it."]}, "run_times": ["a search for a fragment's poses with the learned potential PET-MAD (93 atoms): 842 s on 16 vCPUs (Intel Xeon).", "relaxations with a learned potential, and not DFT (93 atoms): 30 s on one shared H100.", "rev-vdW-DF2 relaxation of a slab, 6 runs (84 to 93 atoms): 71 to 1,793 s each on 16 vCPUs (AMD EPYC, Intel Xeon).", "rev-vdW-DF2 single point on a slab, with a search for lower electronic states, 3 runs (84 to 93 atoms): 73 to 595 s each on 16 vCPUs (AMD EPYC, Intel Xeon).", "r²SCAN+rVV10 single point on a slab, with a search for lower electronic states, 2 runs (84 to 93 atoms): 220 to 287 s each on 16 vCPUs (AMD EPYC).", "optB88-vdW single point on a slab, with a search for lower electronic states, 2 runs (84 to 93 atoms): 70 to 162 s each on 16 vCPUs (AMD EPYC).", "RPBE single point on a slab, with a search for lower electronic states, 2 runs (84 to 93 atoms): 80 to 181 s each on 16 vCPUs (AMD EPYC, Intel Xeon).", "rev-vdW-DF2 force constants of an adsorbate by finite differences in the DFT code, 2 runs (93 atoms): 589 to 698 s each on 16 vCPUs (AMD EPYC)."]}